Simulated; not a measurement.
{"formula": "Ag2HgGeS4", "space_group": "Pc", "property": "point defect", "of": {"defect": "F on S's site", "site": ["S", "2a", 0.3676, 0.3322, 0.267]}, "method": {"name": "r²SCAN supercell at one k-point, searched from several starting structures in PBEsol, corrected for its size, and set against HSE06's band edges", "program": "VASP 6.6.1, with our DFT code for the band edges and the permittivity, and pydefect 0.10.1 for the correction", "known_error": "Twenty donors' levels were 0.15 eV from measured ones on average, but the seven deeper than 0.1 eV were 0.4 off and the worst 1.4; formation energies were 0.5 eV off for Schottky and Frenkel pairs, nearly all in halides, and a like calculation of neutral oxygen vacancies was 0.8 eV off."}, "notes": ["The remaining notes are on the crystal's structure and ground state.", "r²SCAN puts Cu's and Ag's filled d levels too high, so such a compound's gap is typically 0.6 to 1.1 eV too narrow, and can close."], "caution": "Some of these results are doubtful; see the notes after them.", "values": {"host_band_gap_eV": 1.54, "stable_charges": [1, 0, -1], "transition_levels": [{"charges": "+1/0", "above_valence_band_eV": 1.52, "below_conduction_band_eV": 0.01, "kind": "shallow donor"}, {"charges": "0/-1", "above_valence_band_eV": 1.53, "below_conduction_band_eV": 0.0}], "formation_energy_with_fermi_level_at_valence_band_top_eV": {"+1": -0.36, "0": 1.16, "-1": 2.69, "-2": 4.33, "-3": 6.41}, "formation_energy_with_fermi_level_in_mid_gap_eV": 0.4, "growth_for_these_energies": {"favours_the_defect": "most", "chemical_potentials_from_elements_at_0_K_eV": {"F": -3.21, "S": -0.55}, "in_equilibrium_with": ["elemental Ag", "elemental Hg", "solid Ge₃F₈ from the Materials Project", "solid Hg₃GeS₂F₆ from Alexandria"]}}, "structure": {"cell": {"a": 6.661, "b": 6.928, "c": 10.405, "beta": 129.46}, "sites": [["Ag", "2a", 0, 0.1512, 0], ["Ag", "2a", 0.2283, 0.317, 0.7537], ["Hg", "2a", 0.7211, 0.3116, 0.2383], ["Ge", "2a", 0.491, 0.1822, 0.4975], ["S", "2a", 0.1596, 0.1835, 0.5001], ["S", "2a", 0.3676, 0.3322, 0.267], ["S", "2a", 0.6081, 0.1179, 0.9922], ["S", "2a", 0.8278, 0.3295, 0.7285]], "relaxed_in": "r²SCAN", "starting_structure": "a calculated one from the Materials Project"}, "ground_state": {"method": "r²SCAN", "program": "our DFT code", "energy_above_hull_meV_per_atom": 0, "magnetic_order": "none"}, "notes_on_the_results": {"notes": ["Charges from +1 to −3 were calculated, in a supercell of 48 atoms whose images lie 9.6 Å apart. There, at one mean-value k-point, away from Γ, VASP relaxed 21 defect structures with PBEsol, and then, with r²SCAN, the best at each charge that the defect held. A relaxation stops, often at its first step in the second functional, once it is predicted to gain under 4 meV more in the first or 8 meV in the second, and that gain is counted. One that runs out of steps may have up to 50 meV left. The size correction (after Kumagai and Oba) uses a static permittivity of 12.0 to 13.4 by axis. Of three sites it is on the one that is lowest at a charge of +1, by 0.05 and 0.19 eV in PBEsol. Its other charges were started only there, and on another site its levels may differ. Of the four sites that S has, only three were calculated.", "Aligned by the mean electrostatic potential, HSE06's valence-band top lies 0.44 eV below r²SCAN's, and its conduction-band bottom 0.23 eV above r²SCAN's, whose gap is 0.87 eV with the supercell's settings. These values leave out spin–orbit coupling, which narrows the ground state's gap by 0.02 eV. Unless it is said below, a deep level stays put while those edges move, so its depth changes by that edge's shift.", "The level (+1/0) is shallow: no deeper state of its electron was found by a search that began in PBEsol, and a hydrogen-like model with a calculated band mass of 0.15 free-electron masses binds it by roughly 0.013 eV.", "At a charge of +1, it has 1 Ge at 1.77 Å, where S had 1 Ge at 2.24 Å, 1 Hg at 2.56 Å and 2 Ag at 2.58 Å (of which 2 Ag are now 3.42 to 3.61 Å away and 1 Hg is now 3.52 Å away), and lies 0.6 Å off the site, and one Hg atom has moved 0.8 Å away from the defect's site. At a charge of −1, it has 1 Ge at 1.88 Å, where S had 1 Ge at 2.24 Å, 1 Hg at 2.56 Å and 2 Ag at 2.58 Å (of which 2 Ag are now 2.89 to 3.02 Å away and 1 Hg is now 2.88 Å away), and lies 1.1 Å off the site, and one Hg atom has moved 1.0 Å towards the defect's site.", "At a charge of −3 it or the atoms near it can rearrange, but the best such structure that was found misses being stable by 0.64 eV where it comes nearest: it has 2 Ag at 2.31 to 2.34 Å and 1 Hg at 2.55 Å, where S had 1 Ge at 2.24 Å, 1 Hg at 2.56 Å and 2 Ag at 2.58 Å (of which 1 Hg is now 2.98 Å away and 1 Ge is now 3.64 Å away), and lies 2.3 Å off the site, and one Hg atom has moved 1.3 Å towards the defect's site.", "F₂ is taken as no richer than at 1000 K and 1 bar, and all else is at 0 K. With the Fermi level less than 0.36 eV above the valence-band top its energy is below zero, so it would form until it had pushed the Fermi level back.", "The level (0/−1) lies so near the conduction-band bottom that the charge −1 may not be stable. Only the nearest neighbours are listed, so longer bonds may be left out."]}, "run_times": {"this_property": ["Our DFT code, HSE06 single point with band energies (16 atoms, 54 k-points, bands at 1 k-point): 2.2 min on 32 vCPUs (AMD EPYC).", "Our DFT code, r²SCAN single point with band energies (16 atoms, 54 k-points, bands at 4 k-points): 20 s on 4 vCPUs (AMD EPYC 9R45).", "Our DFT code, r²SCAN DFPT Γ-point phonons, permittivity and Born charges with their ground state (16 atoms, 72 k-points, 294-point k-mesh for the density and further k-points of its own for the field's response): 9.4 min on 16 vCPUs (Intel Xeon).", "pydefect, finite-size charge corrections, 23 runs: 2 to 3 s each on 4 vCPUs (AMD EPYC), summing to 48 s.", "Its runs, timed or not, include those on the perfect crystal, and any on an element, but not those behind its hull of competing phases."]}}